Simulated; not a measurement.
{"formula": "Pt9Ga3B4", "space_group": "P-62c", "property": "pair of antisites", "of": {"defect": "B and Ga on each other's sites", "charge": 0}, "method": {"name": "r²SCAN supercell, relaxed in a fixed cell", "program": "dft", "known_error": "It wasn't checked against measurement; in our tests larger cells changed it by up to 0.52 eV, and may change it by more where the two atoms aren't neighbours or leave their sites."}, "notes": ["Two nearby atoms of unlike elements, from among B, Ga and Pt, were exchanged in a supercell of 96 atoms that repeats every 10.9 Å, and all atoms were relaxed in the fixed cell.", "An element's sites are numbered in the order in which the structure lists them.", "The values leave out spin–orbit coupling."], "values": {"energy_to_exchange_two_nearby_atoms_eV": 1.55}, "structure": {"cell": {"a": 8.729, "c": 6.54}, "sites": [["Pt", "6h", 0.1852, 0.0073, 0.25], ["Pt", "12i", 0.1847, 0.7252, 0.0223], ["Ga", "6h", 0.4929, 0.0574, 0.25], ["B", "2c", "1/3", "2/3", 0.25], ["B", "6g", 0.8199, 0, 0]], "relaxed_in": "r²SCAN", "starting_structure": "a measured one from the Crystallography Open Database"}, "ground_state": {"method": "r²SCAN", "program": "dft", "energy_above_hull_meV_per_atom": 0, "magnetic_order": "none"}, "notes_on_the_results": {"notes": ["The cheapest pair that stays exchanged is B2–Ga (3.54 Å), whose exchange takes 1.55 eV.", "The mean distance to the atoms that were nearest to each site goes from 2.23 to 2.45 Å with Ga on B2's site (6 Pt) and from 2.64 to 2.59 Å with B on Ga's site (7 Pt, which end at 2.11 to 3.55 Å). Those atoms are each site's nearest before the swap, and needn't be so afterwards. The distances that shorten by 0.4 Å or more, to under 3.6 Å, are 1 B–Pt from 2.72 to 2.14 Å, 1 B–Pt from 2.72 to 2.27 Å, 1 Pt–Pt from 3.56 to 3.04 Å, 1 B–Ga from 3.65 to 3.03 Å, 2 B–Pt from 4.12 to 3.57 Å and 1 B–B from 3.77 to 3.28 Å. One B atom moves by 0.8 Å.", "A learned potential (PET-OMat) gave DFT its first guesses, and found no other low minimum by pushing the atoms around this pair, leaving aside any in which it goes back. Also relaxed: B1–Ga (3.89 Å), 0.01 eV higher; B2–Ga (3.77 Å), 0.02 eV higher; B1–Ga (2.97 Å), 0.29 eV higher; Ga–Pt2 (2.50 Å), 0.83 eV higher; Ga–Pt1 (2.50 Å), 0.85 eV higher; Ga–Pt2 (2.78 Å), 1.07 eV higher; Ga–Pt2 (2.72 Å), 1.22 eV higher. Part of that comparison is only on the relaxation's coarser k-points. B2–Pt1 (2.31 Å), B2–Pt1 (2.24 Å), B2–Pt2 (2.15 Å), B1–Pt2 (2.20 Å) and B1–Pt2 (4.46 Å) don't count, since on relaxing one of the two atoms goes back to its own site, or to another site of its element, or a like atom takes the site that it left. Further pairs were relaxed only with that potential, which puts B2–Pt2 (3.79 Å), B2–Pt2 (4.04 Å), B2–Pt2 (3.99 Å) and 2 more higher, though it can misrank them."]}, "run_times": {"this_property": ["The learned potential PET-OMat, relaxations of a supercell with an antisite pair, 2 runs (96 atoms): 1.7 min (6 defect positions) and 1.8 min (12 defect positions) on 16 vCPUs (AMD EPYC).", "r²SCAN relaxation in a fixed cell, 15 runs (96 atoms, 3×3×3 k-mesh): from 3.3 min (5 steps) to 13 min (15 steps) on 16 vCPUs (Intel Xeon), summing to 1.8 h.", "r²SCAN single point, 30 runs: from 3.4 min (32 atoms, 336 k-points) to 13 min (96 atoms, 112 k-points) on 16 vCPUs (Intel Xeon), summing to 3.8 h.", "r²SCAN single point (32 atoms, 81 k-points): 66 s on 4 vCPUs (Intel Xeon).", "Together these used 90 vCPU-hours.", "Its runs, timed or not, include those on the perfect crystal."]}}